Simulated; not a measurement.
{"material": "amorphous Si₉₁Zr₉ oxynitride with 39% N", "family": "silicate glasses and oxynitrides", "design": {"base": "Si", "second": "Zr", "second_percent": 9, "third": null, "third_percent": 0, "fourth": null, "fourth_percent": 0, "nitrogen": 39}, "nominal_atomic_percent": {"N": 24.41, "O": 38.18, "Si": 34.04, "Zr": 3.37}, "method": "One cell of this glass, which learned potentials quenched from the melt and DFT then relaxed. One cell's values scatter about the glass's. Springs kept the hot anions from pairing. So fast a quench leaves more disorder than a real glass has, and the composition may really crystallise or unmix. VASP then calculated the cells in r²SCAN+rVV10 at one k-point, without spin. A cell counts as relaxed if no force is over 0.15 eV/Å. A learned potential proposes how the ions follow a strain or a field, and directions in which it slides are pinned. That can leave one cell's modulus a fifth too high. The moduli are Voigt's averages, an upper bound. Neighbours are counted within 1.32 times the cation's usual distance to its three nearest anions, and their means are over the cations. The mean bond length averages each kind of bond's median. The formation energy is from the elements' crystals and molecules, whose runs had their own cutoff and k-meshes, with no correction. The electrons' responses are plain r²SCAN's. The spectrum is of independent electrons on a finer mesh, with the empty bands raised by HSE06's shift. Tauc's line is fitted where α is 30,000 to 200,000 per cm, and no gap is given where it ends well below the cells' lowest transitions. The index is at 633 nm, from ε∞ in a finite field, with that spectrum's dispersion.", "check_against_measurements": {"summary": "Against measurements on dense films and bulk glasses of oxides and oxynitrides, this method's mean error, and its root-mean-square error in a change, were: density 1% low and 5% (45 cases); Young's modulus 18% low and 21% (29 cases); index 1% high and 3% (34 cases); dielectric constant κ 3% low and 37% (76 cases); Tauc gap 13% low and 23% (31 cases, and 1 with no value). Over amorphous materials of all sorts, they were 1% high and 2% for 50 bond lengths, and 1% high and 13% for 53 coordination numbers. No formation energy or thermal conductivity was compared.", "properties": {"density": {"bar": "met", "least_change_taken_as_resolved": "12%"}, "Young's modulus": {"bar": "missed, with an error in a change of 21% (23% among films), against a bar of 11% and 64% for predicting no change", "least_change_taken_as_resolved": "26%"}, "refractive index": {"bar": "missed, with an error in a change of 4.1% among films, against a bar of 3.5% and 19% for predicting no change", "least_change_taken_as_resolved": "7%"}, "dielectric constant κ": {"bar": "missed, with an error in a change of 37% (45% among films), against a bar of 15% and 90% for predicting no change", "least_change_taken_as_resolved": "57%"}, "Tauc gap": {"bar": "missed, with an error in a change of 23%, against a bar of 9% and 39% for predicting no change", "least_change_taken_as_resolved": "26%"}, "mean bond length": {"bar": "missed, with an error in a change of 2.7% among films, against a bar of 2% and 22% for predicting no change", "least_change_taken_as_resolved": "4%"}, "mean coordination number": {"bar": "missed, with an error in a change of 13% (15% among films), against a bar of 10% and 69% for predicting no change", "least_change_taken_as_resolved": "17%"}}}, "atoms_in_the_cell": {"N": 24, "O": 38, "Si": 34, "Zr": 3}, "density_g_per_cm3": 2.69, "youngs_modulus_gpa": 128.111, "mean_coordination": 4.189, "mean_bond_length_angstrom": 1.743, "formation_energy_ev_per_atom": -2.17, "static_dielectric_constant": 5.97, "refractive_index": 1.707, "tauc_gap_ev": 3.957, "bulk_modulus_gpa": 88.345, "shear_modulus_gpa": 50.906, "electronic_dielectric_constant": 2.85, "hse06_gap_between_levels_at_gamma_ev": 3.794, "failures": [], "structure_from_the_learned_potential": {"cubic_cell_side_angstrom": 11.038, "positions_angstrom": {"N": [[8.474, 10.985, 7.75], [7.625, 10.337, 4.006], [5.297, 1.648, 3.081], [10.572, 8.612, 10.993], [1.564, 1.529, 6.072], [3.477, 10.346, 3.049], [0.795, 0.365, 3.677], [1.733, 7.059, 0.781], [0.822, 6.883, 9.108], [6.304, 4.248, 2.33], [4.126, 7.872, 5.159], [6.421, 3.589, 4.988], [3.501, 8.667, 7.696], [2.248, 2.095, 9.897], [2.346, 9.906, 5.447], [0.079, 5.131, 5.218], [6.782, 8.06, 5.819], [4.228, 0.756, 0.673], [8.042, 9.043, 10.068], [2.977, 11.028, 8.067], [1.802, 9.254, 10.068], [7.792, 1.624, 2.215], [2.372, 4.145, 5.372], [4.906, 1.564, 9.205]], "O": [[3.549, 6.179, 10.054], [4.242, 2.088, 5.635], [5.924, 2.743, 0.475], [9.146, 10.959, 0.404], [8.495, 4.972, 3.881], [3.974, 6.112, 1.94], [8.438, 2.374, 10.684], [2.141, 6.493, 6.607], [6.028, 10.339, 1.801], [6.523, 9.384, 8.25], [5.545, 4.626, 9.723], [7.866, 7.081, 8.144], [1.242, 9.724, 1.716], [2.333, 7.883, 3.275], [3.052, 2.96, 7.777], [8.29, 8.875, 1.726], [7.129, 1.381, 5.289], [5.985, 6.008, 4.334], [0.953, 4.238, 7.798], [8.997, 3.535, 5.978], [8.884, 6.161, 6.091], [1.696, 4.597, 10.223], [10.347, 1.782, 1.657], [10.737, 10.684, 6.054], [1.681, 5.353, 2.936], [5.874, 7.174, 9.777], [5.024, 10.506, 6.141], [4.595, 6.206, 7.55], [9.523, 1.472, 4.165], [9.024, 8.827, 6.445], [0.507, 3.101, 3.463], [4.511, 9.844, 9.983], [6.071, 8.268, 3.214], [10.722, 9.398, 8.322], [6.779, 0.352, 10.101], [1.949, 1.265, 1.582], [7.108, 2.835, 7.647], [3.396, 3.402, 0.992]], "Si": [[3.106, 8.976, 4.202], [1.831, 6.255, 10.243], [1.337, 5.096, 6.433], [1.193, 4.384, 4.111], [6.4, 2.573, 2.014], [10.849, 1.683, 3.207], [5.489, 2.195, 4.668], [3.332, 1.522, 8.658], [5.098, 0.281, 10.314], [2.93, 1.927, 0.483], [4.718, 0.171, 2.236], [9.44, 4.938, 5.234], [5.726, 7.547, 4.634], [9.096, 9.318, 0.35], [7.525, 2.929, 6.122], [6.851, 4.781, 3.827], [1.812, 3.547, 9.017], [3.521, 10.11, 6.711], [8.079, 0.888, 3.77], [7.077, 9.418, 2.673], [2.452, 6.608, 2.261], [1.11, 0.129, 5.37], [8.143, 7.455, 6.586], [1.908, 10.949, 2.498], [2.716, 2.625, 6.034], [4.884, 6.04, 9.142], [9.823, 10.064, 7.194], [8.953, 1.458, 0.891], [3.564, 7.272, 6.751], [3.128, 9.59, 9.107], [7.627, 10.387, 9.082], [7.053, 8.043, 9.136], [0.347, 8.43, 9.407], [1.156, 8.678, 0.534]], "Zr": [[6.975, 10.113, 6.124], [6.68, 2.679, 9.602], [4.814, 4.71, 0.851]]}}, "structure_relaxed_by_dft": {"cubic_cell_side_angstrom": 11.029, "positions_angstrom": {"N": [[8.468, 10.997, 7.749], [7.619, 10.318, 4.0], [5.285, 1.651, 3.073], [10.563, 8.605, 10.984], [1.578, 1.517, 6.084], [3.476, 10.333, 3.044], [0.799, 0.367, 3.678], [1.736, 7.048, 0.778], [0.81, 6.885, 9.088], [6.301, 4.244, 2.324], [4.121, 7.871, 5.159], [6.435, 3.574, 4.966], [3.494, 8.652, 7.693], [2.261, 2.105, 9.887], [2.334, 9.889, 5.443], [0.084, 5.14, 5.203], [6.775, 8.069, 5.802], [4.227, 0.767, 0.668], [8.036, 9.03, 10.056], [2.982, 11.012, 8.072], [1.805, 9.24, 10.068], [7.784, 1.613, 2.212], [2.366, 4.137, 5.367], [4.915, 1.553, 9.184]], "O": [[3.52, 6.146, 10.008], [4.249, 2.091, 5.643], [5.927, 2.743, 0.466], [9.131, 10.935, 0.413], [8.49, 4.984, 3.869], [3.991, 6.11, 1.931], [8.445, 2.363, 10.672], [2.149, 6.479, 6.608], [6.024, 10.332, 1.788], [6.517, 9.391, 8.243], [5.554, 4.629, 9.711], [7.803, 7.06, 8.136], [1.235, 9.71, 1.729], [2.341, 7.866, 3.267], [3.05, 2.962, 7.767], [8.272, 8.844, 1.725], [7.14, 1.367, 5.293], [5.971, 5.997, 4.349], [0.959, 4.242, 7.791], [9.004, 3.537, 5.954], [8.876, 6.164, 6.096], [1.648, 4.591, 10.23], [10.346, 1.773, 1.651], [10.719, 10.67, 6.037], [1.697, 5.334, 2.923], [5.828, 7.193, 9.779], [5.014, 10.499, 6.13], [4.611, 6.196, 7.528], [9.515, 1.467, 4.158], [9.0, 8.827, 6.476], [0.504, 3.1, 3.46], [4.514, 9.828, 9.986], [6.047, 8.264, 3.207], [10.713, 9.419, 8.331], [6.78, 0.357, 10.099], [1.952, 1.261, 1.586], [7.105, 2.836, 7.629], [3.39, 3.409, 0.999]], "Si": [[3.102, 8.962, 4.2], [1.808, 6.247, 10.228], [1.331, 5.094, 6.425], [1.199, 4.378, 4.103], [6.399, 2.569, 2.009], [10.843, 1.678, 3.203], [5.479, 2.201, 4.654], [3.337, 1.521, 8.647], [5.097, 0.278, 10.306], [2.928, 1.934, 0.486], [4.711, 0.175, 2.226], [9.435, 4.951, 5.221], [5.715, 7.539, 4.627], [9.083, 9.294, 0.357], [7.533, 2.922, 6.106], [6.846, 4.782, 3.818], [1.809, 3.551, 9.018], [3.509, 10.1, 6.707], [8.074, 0.877, 3.767], [7.064, 9.407, 2.67], [2.465, 6.593, 2.249], [1.107, 0.13, 5.37], [8.118, 7.453, 6.585], [1.91, 10.938, 2.5], [2.722, 2.626, 6.037], [4.875, 6.029, 9.125], [9.814, 10.076, 7.198], [8.945, 1.448, 0.895], [3.568, 7.263, 6.744], [3.132, 9.574, 9.105], [7.632, 10.388, 9.081], [7.022, 8.045, 9.137], [0.347, 8.431, 9.395], [1.156, 8.666, 0.544]], "Zr": [[6.97, 10.117, 6.132], [6.691, 2.663, 9.589], [4.824, 4.703, 0.84]]}}, "run_times": ["melt and quench on the learned potential PET-MAD-S 1.6 (with VASP's single points, to correct its pressure), 6 runs (96 to 99 atoms): 3,021 to 7,133 s each on 4 vCPUs (AMD EPYC, Intel Xeon).", "r²SCAN+rVV10 relaxation in VASP, 6 runs (96 to 99 atoms): 224 to 471 s each on 16 vCPUs (AMD EPYC, Intel Xeon).", "r²SCAN response to a field in VASP, 4 runs (96 to 99 atoms): 612 to 1,815 s each on 16 vCPUs (AMD EPYC, Intel Xeon).", "r²SCAN+rVV10 force constants in VASP, 4 runs (96 to 99 atoms): 315 to 1,145 s each on 16 vCPUs (AMD EPYC, Intel Xeon).", "r²SCAN+rVV10 elastic constants in VASP, 6 runs (96 to 99 atoms): 576 to 1,153 s each on 16 vCPUs (AMD EPYC, Intel Xeon).", "HSE06 levels in VASP, 4 runs (96 to 99 atoms): 94 to 166 s each on 16 vCPUs (AMD EPYC, Intel Xeon).", "r²SCAN optical spectrum in VASP, 4 runs (96 to 99 atoms): 289 to 758 s each on 16 vCPUs (AMD EPYC, Intel Xeon)."]}